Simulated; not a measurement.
{"compound": "Mo(C16H20)(Me)2", "formula": "C18H26Mo", "g_per_mol": 338.4, "ligands_with_charges_guessed_from_their_bond_lengths": {"C16H20": "CC(C)(c1ccc[cH-]1)C(C)(C)c1ccc[cH-]1, bound by 10 C in the start", "Me": "[CH3-], bound by 1 C in the start"}, "crystal": "This packing is hypothetical. The start is the measured structure of W(C16H20)(Me)2 (at 125 K, Conway et al., 1998, doi:10.1039/a803076f; COD 7028095), with its W replaced by Mo. A real crystal of the compound, if there is one, may pack or join in another way, which would probably make it less volatile. As it's used here, it's in P2_1/c and is made of molecules, with 4 C18H26Mo in a primitive cell.", "method": "Plane-wave PAW DFT in VASP 6.6.1, at 520 eV, without spin–orbit coupling. rev-vdW-DF2 relaxed the crystal, with its cell and in its starting symmetry unless a mode at Γ proved clearly unstable, and the free molecule. r²SCAN-D4, r²SCAN+rVV10 and, in all but the dearest crystals, PBE0-D4 are single points on those structures. The compound is taken to stay this crystal and to evaporate whole: melting, other crystal forms, the loss of a ligand and decomposition weren't calculated, so a value doesn't show that it can be sublimed. Each molecule is in a cube that keeps it over 9 Å from its images, with a dipole correction. The crystal's k-mesh is 2×2×2 for its energies, in a primitive cell of 9.3×12.6×13.1 Å, and repeats over at least 10.5 Å for its relaxation. PBE0's exact exchange is cut off at 7 Å in both phases. No larger or smaller molecule was tried in the vapour. Its vibrations weren't calculated, so it has no vapour pressure, and the crystal's stability is untested.", "known_errors": ["In a check against measurements, rev-vdW-DF2 met our marks for enthalpies and temperatures, but missed our mark for changes between like compounds. They're mostly halides, carbonyls, cyclopentadienyls and β-diketonates, with no amide or alkoxide. Some vibrations, single points and gases' shapes were redone after its first scores.", "On 69 measured crystals the enthalpy's mean error was 13% in rev-vdW-DF2, 13% in r²SCAN-D4, 19% in r²SCAN+rVV10 and 11% in PBE0-D4, with biases of +8%, +3%, +17% and +3%. Part of that is the measurements', as two of one compound differ by 13% on average, in the 39 that have several. In rev-vdW-DF2 the change between 92 like pairs was off by 14 kJ/mol (81% of its mean size), with the right sign in 40 of the 53 changes of 10 kJ/mol or more.", "On 29, the kelvins at which a measured pressure is reached were off by 8%, 12%, 8% and 12%, in that order of methods, and the pressures by a mean 1.0, 1.6, 1.0 and 1.7 powers of ten. For the 16 metal-organics, hypothetical packings included, log10 of the calculated pressure over the measured one averaged +1.2, +1.9, +0.1 and +2.4, and 9 M(acac)3's entropies of sublimation were 12 to 20% too high, which r²SCAN+rVV10's high enthalpies offset.", "Hypothetical packings were off by 24% in 25 enthalpies and 15% in 6 temperatures, in rev-vdW-DF2. The worst temperature, ZrBr4's, was off by -44%.", "A second DFT program, our DFT code, repeated 44 early crystals' static energies on the same structures. It differed by a mean 1.5% in r²SCAN+rVV10, but was always lower in rev-vdW-DF2: by 4 to 7% for compounds with carbon, and by up to 18% for halides.", "In small crystals, 680 eV (six tested) or finer grids (five) moved the static energies by 0.6% at most. Another 3 Å on the least vacuum and the mesh's least repeat (eleven) moved them by up to 0.3%, or 2% in SbI3. A larger cell for the vibrations moved six crystals' entropies by up to 1.6%, and their lowest optical modes by up to 7%, but in 39 whose first cell had forces of over 0.04 eV/Å it moved the entropy by up to 6%, and in 17 of those a low mode by 10 to 58%. ", "For a random 30 early molecules of over 35 atoms, a longer search of the gas's shapes, from another seed, gained at most 0.6 kJ/mol (0.3% of the static energy). "], "spin": {"net_unpaired_electrons": "0", "about": "No other spin of the crystal's own molecule was calculated."}, "sublimation": [{"change": "Mo(C16H20)(Me)2, crystal → Mo(C16H20)(Me)2, gas", "static_energy_kJ_per_mol": {"rev-vdW-DF2": 118.1, "r²SCAN-D4": 103.9, "r²SCAN+rVV10": 122.4, "PBE0-D4": 100.2, "range": "22.2 kJ/mol, 20% of their mean size"}, "enthalpy_at_298_K_kJ_per_mol_guessed_as_2RT_less": {"rev-vdW-DF2": 113.2, "r²SCAN-D4": 98.9, "r²SCAN+rVV10": 117.4, "PBE0-D4": 95.2, "range": "22.2 kJ/mol, 21% of their mean size"}}], "parts_of_the_first_static_energy_kJ_per_mol": {"parting_the_rigid_molecules_in_rev-vdW-DF2": 120.1, "their_relaxing_in_the_gas_in_rev-vdW-DF2": -1.9, "the_D4_term_of_r²SCAN-D4": 71.4, "the_D4_term_of_PBE0-D4": 112.4}, "in_rev-vdW-DF2": {"mean_bonds_Å": {"relaxed_crystal": {"Mo–C": 2.298}, "gas": {"Mo–C": 2.296}}, "crystal": {"density_g_per_cm3": 1.511, "short_contacts_between_molecules_Å": {"H···H": 2.04, "C···H": 2.67, "C···C": 3.34}, "space_group": "P2_1/c", "hall_symbol": "-P 2ybc", "cell_Å_and_degrees": [9.283, 13.122, 12.63, 90.0, 104.852, 90.0], "fractional_sites": "Mo 0.6166 0.7604 0.5812; C 0.0422 0.6668 0.6094; C 0.0701 0.6796 0.8082; C 0.8255 0.5455 0.8038; C 0.9107 0.4780 0.6481; C 0.9537 0.6703 0.6972; C 0.8485 0.5739 0.6909; C 0.4063 0.8272 0.6098; C 0.5133 0.8409 0.4227; C 0.7009 0.8959 0.7071; C 0.7429 0.9171 0.6091; C 0.4452 0.6259 0.5411; C 0.5140 0.6309 0.4533; C 0.7675 0.8026 0.7513; C 0.8390 0.8374 0.5906; C 0.5567 0.6066 0.6402; C 0.6697 0.6158 0.4954; C 0.8547 0.7650 0.6794; C 0.6983 0.6001 0.6125; H 0.1213 0.6026 0.6252; H 0.1081 0.7372 0.6130; H 0.9710 0.6590 0.5255; H 0.1390 0.6102 0.8260; H 0.1451 0.7441 0.8054; H 0.0193 0.6931 0.8767; H 0.9311 0.5196 0.8591; H 0.7816 0.6086 0.8435; H 0.7459 0.4818 0.7950; H 0.9191 0.4868 0.5633; H 0.8359 0.4131 0.6498; H 0.0214 0.4580 0.7004; H 0.3083 0.8060 0.5437; H 0.4122 0.9110 0.6100; H 0.3883 0.8011 0.6886; H 0.5183 0.9241 0.4336; H 0.5709 0.8204 0.3597; H 0.3949 0.8204 0.3919; H 0.6262 0.9421 0.7412; H 0.7070 0.9827 0.5563; H 0.3271 0.6362 0.5345; H 0.4578 0.6460 0.3680; H 0.7567 0.7677 0.8270; H 0.8977 0.8365 0.5264; H 0.5364 0.5948 0.7203; H 0.7505 0.6108 0.4466"}, "gas": {"Mo(C16H20)(Me)2": {"search": "The learned potential OrbMol-v2 relaxed 16 shaken starts, with any groups turned, and no other isomer tried. DFT relaxed the shape that it has in the crystal's start, and the potential's lowest. They ended within 0.3 kJ/mol.", "ligand_atoms_at_bonding_distance": "Mo has 12 C", "dipole_D": 3.0, "structure_Å": "Mo -0.503 -0.692 0.559; C 1.435 2.864 0.175; C 3.068 1.578 -1.152; C 1.075 0.589 -2.965; C 0.090 2.767 -2.358; C 1.620 1.560 -0.623; C 0.540 1.412 -1.778; C -1.023 -2.882 0.608; C -1.720 -0.894 2.442; C 1.513 -1.776 1.194; C 1.125 -0.894 2.232; C -2.378 -0.830 -0.839; C -2.607 0.271 0.022; C 1.711 -1.027 0.007; C 1.084 0.437 1.715; C -1.191 -0.584 -1.596; C -1.570 1.221 -0.163; C 1.451 0.366 0.316; C -0.674 0.703 -1.179; H 2.155 2.892 1.007; H 0.428 2.971 0.601; H 1.632 3.738 -0.461; H 3.217 2.408 -1.862; H 3.764 1.726 -0.311; H 3.346 0.640 -1.651; H 1.436 -0.406 -2.673; H 0.274 0.451 -3.707; H 1.898 1.119 -3.464; H -0.409 3.400 -1.613; H -0.622 2.596 -3.180; H 0.949 3.325 -2.768; H -0.636 -3.402 -0.284; H -2.112 -3.025 0.658; H -0.609 -3.360 1.507; H -1.282 -1.644 3.114; H -1.787 0.068 2.977; H -2.737 -1.244 2.212; H 1.602 -2.855 1.276; H 0.879 -1.183 3.249; H -2.991 -1.723 -0.901; H -3.416 0.359 0.740; H 2.048 -1.438 -0.941; H 0.886 1.333 2.295; H -0.804 -1.220 -2.386; H -1.508 2.181 0.341"}}}, "run_times": ["r²SCAN single point on a molecule, to choose its spin, in VASP (45 atoms): 98 s on 16 vCPUs (AMD EPYC).", "rev-vdW-DF2 relaxation of a crystal and its cell in VASP (180 atoms): 1,898 s on 16 vCPUs (Intel Xeon).", "single points on a crystal, up to r²SCAN+rVV10, in VASP (180 atoms): 716 s on 16 vCPUs (AMD EPYC).", "single points on a crystal, up to PBE0, in VASP (180 atoms): 5,089 s on 32 vCPUs (AMD EPYC).", "rev-vdW-DF2 single point on a molecule in its crystal's shape, in VASP (45 atoms): 131 s on 16 vCPUs (Intel Xeon).", "a search of a molecule's shapes, with the learned potential OrbMol-v2 (45 atoms): 175 s on 8 vCPUs (AMD EPYC).", "rev-vdW-DF2 relaxation of a molecule in VASP, 2 runs (45 atoms): 609 to 1,137 s each on 16 vCPUs (AMD EPYC, Intel Xeon).", "single points on a molecule, up to r²SCAN+rVV10, in VASP (45 atoms): 416 s on 16 vCPUs (AMD EPYC).", "single points on a molecule, up to PBE0, in VASP (45 atoms): 204 s on 16 vCPUs (AMD EPYC)."]}